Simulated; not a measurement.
{"formula": "K2NiPd3F12", "space_group": "P1", "property": "relaxed structure and formation energy", "method": {"name": "r²SCAN+U (U = 2.4 eV on Ni)", "program": "dft", "known_error": "On oxides and halides with a U in our tests, it missed measured formation enthalpies by 0.03 eV per atom and volumes by 1% on average. Its competing phases and elements may have used any of our builds. Put on one zero, their energies agreed within 0.13 meV per atom in nine of ten, but about one magnetic run in fifty ended in another state."}, "notes": ["A learned potential took the relaxation's first steps, and DFT finished it. No distortion of lower symmetry was looked for, except any that an order of spins or orbitals brings, so the crystal may be unstable against one.", "The hull is built from a list of measured and predicted phases of these elements, in the same method. Most of those were relaxed by a learned potential and then loosely by DFT, which in a few left the potential's cell as it was.", "The energies of the metals with a U, and of O₂, F₂ and Cl₂, each have a shift that is fitted to measured formation enthalpies.", "In our tests on fluorides of Cr and Co, the method favoured the metal's higher valence by about 0.2 eV per metal atom, which bears on the energy above the hull.", "A label such as K1 counts that element's sites, in the structure's order.", "The formation energy is relative to bcc K, Ni's fitted energy, fcc Pd (ferromagnetic in r²SCAN, unlike the real metal; the moments lower that metal by about 10 meV per Pd atom) and F₂'s fitted energy.", "Our list of phases has no other structure of this formula, so none was compared.", "r²SCAN+U can choose the wrong magnetic order, or give one to a crystal that really has none."], "caution": "Some of these results are doubtful; see the notes after them.", "structure": {"cell": {"a": 7.344, "b": 7.419, "c": 7.452, "alpha": 86.43, "beta": 60.62, "gamma": 61.1}, "sites": [["K", "1a", 0, 0, 0], ["K", "1a", 0.4574, 0.3357, 0.6618], ["Ni", "1a", 0.8701, 0.5316, 0.1922], ["Pd", "1a", 0.3701, 0.5319, 0.1923], ["Pd", "1a", 0.3736, 0.0292, 0.1902], ["Pd", "1a", 0.8703, 0.5302, 0.6895], ["F", "1a", 0.1195, 0.6119, 0.0882], ["F", "1a", 0.1281, 0.5994, 0.5296], ["F", "1a", 0.1316, 0.2263, 0.1164], ["F", "1a", 0.1429, 0.2151, 0.506], ["F", "1a", 0.2094, 0.8695, 0.262], ["F", "1a", 0.5337, 0.1928, 0.1108], ["F", "1a", 0.6006, 0.8459, 0.8747], ["F", "1a", 0.6214, 0.4521, 0.8533], ["F", "1a", 0.6262, 0.835, 0.252], ["F", "1a", 0.6437, 0.4277, 0.2734], ["F", "1a", 0.7519, 0.5966, 0.4971], ["F", "1a", 0.9865, 0.4545, 0.8852]], "relaxed_in": "r²SCAN+U (U = 2.4 eV on Ni)", "before_relaxation": {"source": "a calculated one from the Alexandria database", "space_group": "R-3m", "cell": {"a": 7.824, "c": 17.765}, "sites": [["K", "6c", 0, 0, 0.3299], ["Ni", "3a", 0, 0, 0], ["Pd", "9d", 0.5, 0, 0.5], ["F", "18h", 0.1234, 0.8766, 0.1962], ["F", "18h", 0.1296, 0.8704, 0.9434]]}}, "values": {"formation_energy_eV_per_atom": -1.976, "energy_above_hull_meV_per_atom": 59, "band_gap_eV": 0.63, "gap_is_direct": false, "least_direct_gap_eV": 0.75, "density_g_per_cm3": 3.77, "volume_Å3_per_atom": 16.75, "magnetic_order": "ferrimagnetic", "kind_of_order_is_decided_in_this_method": true, "net_moment_μB_per_formula_unit": 0.0, "dimensions_of_bonding": 3, "is_polar": true, "nearest_neighbours_Å": {"Pd–F": 1.94, "Ni–F": 1.98, "K–F": 2.66}, "neighbours": {"K1": "7 F at 2.66 to 3.39 Å [1 more F at 3.59 Å]", "K2": "8 F (5 at 2.66 to 2.93 and 3 at 3.33 to 3.50 Å) [2 more F at 3.67 to 3.75 Å]", "Ni": "6 F at 1.98 to 2.02 Å [NiF₆ octahedron, angles 80 to 99°]", "Pd1": "6 F (4 at 2.15 and 2 at 2.17 Å) [PdF₆ octahedron, angles 77 to 101°]", "Pd2 and Pd3": "6 F at 1.94 to 2.13 Å [PdF₆ octahedron, angles 86 to 96°]", "F1 and F10": "1 Ni at 1.98 Å, 1 Pd at 2.15 Å (Ni–F–Pd 125 to 126°) and 2 K at 2.72 to 2.93 Å", "F2, F5, F6 and F8": "2 Pd at 1.95 to 2.17 Å (129° apart) and 1 K at 2.66 to 2.90 Å", "F3 and F12": "1 Pd at 1.96 to 1.99 Å, 1 Ni at 2.01 to 2.02 Å (Pd–F–Ni 141°) and 2 K (1 at 2.66 and 1 at 3.38 to 3.39 Å)", "F4": "2 Pd at 2.13 Å (142° apart) and 1 K at 3.50 Å", "F7": "2 Pd at 2.13 Å (142° apart)", "F9 and F11": "1 Pd at 1.94 to 1.98 Å, 1 Ni at 1.98 to 1.99 Å (Pd–F–Ni 141 to 142°) and 1 K at 3.23 to 3.33 Å"}, "shortest_distances_of_other_pairs_Å": {"Ni–Pd": 3.67, "Pd–Pd": 3.7, "K–Pd": 3.72, "K–Ni": 3.77}, "lowest_mixture_of_other_formulas": [{"formula": "K2PdF6", "space_group": "P-3m1", "share_of_atoms": 0.5, "formation_energy_eV_per_atom": -2.349, "structure_is_from": "the Materials Project"}, {"formula": "PdF2", "space_group": "Pa-3", "share_of_atoms": 0.333, "formation_energy_eV_per_atom": -1.426, "structure_is_from": "the Materials Project"}, {"formula": "NiF2", "space_group": "P4_2/mnm", "share_of_atoms": 0.167, "formation_energy_eV_per_atom": -2.309, "structure_is_from": "the Materials Project"}], "energy_above_that_mixture_meV_per_atom": 59}, "notes_on_the_results": {"notes": ["The crystal's structure is within 0.1 Å of space group C2.", "The crystal's relaxation began in space group R-3m with 18 atoms in the primitive cell, and didn't keep that symmetry.", "Through its 6 F, Ni shares corners with 6 Pd. Through its 6 F, each Pd shares corners with 2 Ni and 4 Pd (Pd–F–Pd 129 to 142°). That count leaves out K.", "The PdF₂ in the mixture lies 2 meV per atom below its usual form, which is in space group P4_2/mnm (COD 2310524).", "Against the structure on which the magnetic orders were first compared, the lowest one's relaxation shifts atoms by up to 1.02 Å.", "Occupations of the d shells' natural orbitals, out of 1 for each spin, with U = 2.4 eV on Ni: Ni, majority 1.00 × 3, 0.99, 0.98 and minority 1.00 × 2, 0.99, 0.11, 0.10.", "The band gap runs from the top of the valence bands at the zone-boundary point k = (0.5, 0, 0) in the spin of the negative moments to the bottom of the conduction bands at the zone-boundary point k = (0.5, 0, 0.5) in the other. The least direct gap within one spin lies at a point near k = (0.33, 0.52, 0.32). Here k is in the reciprocal axes of the conventional cell.", "The crystal has moments on Pd, which has no U, and in our tests on such compounds the gap in r²SCAN+U was typically a third of HSE06's."]}, "run_times": {"relaxation_and_ground_state": ["The learned potential PET-OMat, first guess at the structure, which DFT may not use (18 atoms): 8 s on 4 vCPUs (Intel Xeon).", "r²SCAN+U single point, 11 runs (18 atoms): from 12 s (3×3×3 k-mesh, spin-polarised) to 22 s (4×4×4 k-mesh, spin-polarised, light settings) on 4 vCPUs (Intel Xeon), summing to 3.1 min.", "r²SCAN+U single point, 56 runs (spin-polarised): from 6 s (18 atoms, 50 k-points, light settings) to 3.7 min (36 atoms, 144 k-points) on 16 vCPUs, summing to 36 min.", "r²SCAN+U search for the lowest filling of the orbitals, 2 runs (18 atoms, 2×2×2 k-mesh, spin-polarised, light settings): 3.3 to 3.8 min each on 4 vCPUs (Intel Xeon).", "r²SCAN+U relaxation, 16 runs (spin-polarised): from 22 s (18 atoms, 5×5×5 k-mesh, 5 steps) to 4.3 min (36 atoms, 36 k-points, 8 steps) on 16 vCPUs, summing to 30 min.", "r²SCAN+U relaxation (18 atoms, 5×5×5 k-mesh, spin-polarised, 4 steps): 3.7 min on 16 vCPUs (Intel Xeon).", "r²SCAN+U relaxation, 3 runs (36 atoms, spin-polarised): from 10 min (108 k-points, 8 steps) to 17 min (108 k-points, 4 steps) on 32 vCPUs (Intel Xeon), summing to 41 min.", "r²SCAN+U single point, 2 runs (18 atoms, 7×7×7 k-mesh, spin-polarised): 2.5 to 3.0 min each on 16 vCPUs (Intel Xeon).", "r²SCAN+U single point (36 atoms, 196 k-points, spin-polarised): 17 min on 32 vCPUs (Intel Xeon).", "r²SCAN+U single point with band energies, 3 runs (18 atoms, 5×5×5 k-mesh, spin-polarised): from 73 s (bands at 15 k-points) to 1.7 min (bands at 73 k-points) on 16 vCPUs (Intel Xeon), summing to 4.4 min.", "Together these used 52 vCPU-hours."]}}